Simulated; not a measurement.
{"formula": "Cu2HgSiTeS3", "space_group": "Cm", "property": "point defect", "of": {"defect": "Te vacancy"}, "method": {"name": "r²SCAN supercell at one k-point, searched from several starting structures in PBEsol, corrected for its size, and set against HSE06's band edges", "program": "VASP 6.6.1, with our DFT code for the band edges and the permittivity, and pydefect 0.10.1 for the correction", "known_error": "Seven anion vacancies' levels were 0.6 eV from measured ones on average; formation energies were 0.5 eV off for Schottky and Frenkel pairs, nearly all in halides, and a like calculation of neutral oxygen vacancies was 0.8 eV off."}, "notes": ["Charges from +2 to −2 were calculated, in a supercell of 48 atoms whose images lie 10.3 Å apart. There, at one mean-value k-point, away from Γ, VASP relaxed 14 defect structures with PBEsol, and then, with r²SCAN, the best at each charge that the defect held. A relaxation stops, often at its first step in the second functional, once it is predicted to gain under 4 meV more in the first or 8 meV in the second, and that gain is counted. One that runs out of steps may have up to 50 meV left. The size correction (after Kumagai and Oba) uses a static permittivity of 12 to 21 by axis.", "The remaining notes are on the crystal's structure and ground state.", "r²SCAN puts Cu's and Ag's filled d levels too high, so such a compound's gap is typically 0.6 to 1.1 eV too narrow, and can close."], "caution": "Some of these results are doubtful; see the notes after them.", "structure": {"cell": {"a": 8.026, "b": 7.975, "c": 6.559, "beta": 125.86}, "sites": [["Cu", "4b", 0, 0.2242, 0], ["Hg", "2a", 0.4974, 0, 0.4831], ["Si", "2a", 0.9566, 0, 0.454], ["Te", "2a", 0.341, 0, 0.7563], ["S", "2a", 0.8876, 0, 0.7272], ["S", "4b", 0.348, 0.2834, 0.2122]], "relaxed_in": "r²SCAN", "starting_structure": "a calculated one from the Open Quantum Materials Database"}, "values": {"host_band_gap_eV": 1.21, "stable_charges": [0, -1], "transition_levels": [{"charges": "0/-1", "above_valence_band_eV": 1.07, "below_conduction_band_eV": 0.14}], "formation_energy_with_fermi_level_at_valence_band_top_eV": {"+2": 0.85, "0": 0.58, "-1": 1.66, "-2": 3.37}, "formation_energy_with_fermi_level_in_mid_gap_eV": 0.58, "growth_for_these_energies": {"favours_the_defect": "most", "chemical_potentials_from_elements_at_0_K_eV": {"Te": -0.4}, "in_equilibrium_with": ["the phases into which the crystal would decompose, in its place", "elemental Hg", "solid HgTe from the Materials Project"]}, "opposite_growth": {"chemical_potentials_from_elements_at_0_K_eV": {"Te": -0.18}, "in_equilibrium_with": ["the phases into which the crystal would decompose, in its place", "solid Cu₄Si from our own calculations", "solid SiS₂ from the Materials Project", "solid Cu₅Si₂S₇ (structure by analogy)", "solid Cu₃SiTe₄ from Alexandria"], "adds_to_formation_energy_eV": 0.22}, "unpaired_electrons": {"0": 0, "-1": 1}}, "ground_state": {"method": "r²SCAN", "program": "our DFT code", "energy_above_hull_meV_per_atom": 91, "magnetic_order": "none"}, "notes_on_the_results": {"notes": ["Aligned by the mean electrostatic potential, HSE06's valence-band top lies 0.58 eV below r²SCAN's, and its conduction-band bottom 0.11 eV above r²SCAN's, whose gap is 0.52 eV with the supercell's settings. These values leave out spin–orbit coupling, which hardly changes the ground state's gap. Unless it is said below, a deep level stays put while those edges move, so its depth changes by that edge's shift.", "No positive state was found to be stable in the gap (though the crossing (+2/0) lies only 0.13 eV inside the valence band).", "At a charge of 0, one Hg atom nearby moves 2.6 Å, into the empty site, and then has 1 Si at 2.63 Å and 2 Cu at 2.78 Å. At a charge of −1, with one unpaired electron and 44% of the atoms' spin on one Si and one Hg, one Hg atom nearby moves 2.5 Å, into the empty site, and then has 1 Si at 2.64 Å and 2 Cu at 2.72 Å.", "At a charge of +2 it or the atoms near it can rearrange, but the best such structure that was found misses being stable by 0.27 eV where it comes nearest: its nearest Si (at first 2.51 Å away) moves about 0.5 Å outwards, its 2 nearest Cu (at first 2.58 Å away) move about 0.45 Å outwards, and its nearest Hg (at first 2.72 Å away) moves about 0.45 Å outwards.", "These energies put the crystal 91 meV per atom above its competing phases of other formulas, so it is taken as level with them, which narrows the chemical potentials' range or fixes them.", "Not every starting structure settled in the search for a distortion that traps an electron at a charge of +2, so a lower state at a charge of +1 may have been missed.", "No growth is in equilibrium with so unstable a crystal. Its own atoms' chemical potentials are on average 0.09 eV higher than those that are used, and one element's may be many times that, which would shift the formation energies, but not the levels.", "At a charge of −2, where it isn't stable, the last carriers may be the band's own, which only so small a cell holds near the defect. At a charge of 0 and −1 it has in effect become Hg on Te's site beside a vacancy of Hg. No barrier to that change was calculated, so a plain vacancy may persist, with other levels. Only the nearest neighbours are listed, so longer bonds may be left out."]}, "run_times": {"this_property": ["Our DFT code, r²SCAN single point (8 atoms, 60 k-points): 6 s on 4 vCPUs (AMD EPYC 9R45).", "Our DFT code, HSE06 single point with band energies (8 atoms, 80 k-points, bands at 2 k-points): 82 s on 16 vCPUs (Intel Xeon).", "Our DFT code, r²SCAN single point with band energies (8 atoms, 5×5×5 k-mesh, bands at 4 k-points): 12 s on 4 vCPUs (Intel Xeon).", "Our DFT code, r²SCAN DFPT Γ-point phonons, permittivity and Born charges with their ground state (8 atoms, 245 k-points, further k-points of its own for the field's response): 90 s on 16 vCPUs (AMD EPYC).", "pydefect, finite-size charge corrections, 14 runs: 2 to 3 s each on 4 vCPUs, summing to 30 s.", "Its runs, timed or not, include those on the perfect crystal, and any on an element, but not those behind its hull of competing phases."]}}